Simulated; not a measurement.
{"formula": "Sc6SbAs5", "space_group": "C2/m", "property": "Bader charges", "method": {"name": "r²SCAN, with Bader's analysis of the density", "program": "our DFT code", "known_error": "In our tests on over 100 crystals, our DFT code's and VASP's mean charges of an element differed by 0.01 e in the median, and by about 0.3 e at most, in perchlorates, where our DFT code's match a calculation with all the electrons."}, "notes": ["A Bader charge is not an oxidation state: in a salt it's usually smaller, and in an alloy it also counts how the atoms share the space.", "Our own script averages the atoms' charges, and gives any maximum of the density on a bond between two like atoms of a non-metal or metalloid to those atoms.", "Electrons between the atoms, as in an electride, count as an atom's unless the density has a maximum there.", "The values leave out spin–orbit coupling."], "structure": {"cell": {"a": 6.798, "b": 11.766, "c": 6.785, "beta": 109.56}, "sites": [["Sc", "4i", 0.2608, 0, 0.7451], ["Sc", "8j", 0.2414, 0.3271, 0.7433], ["Sb", "2a", 0, 0, 0], ["As", "2d", 0, 0.5, 0.5], ["As", "4g", 0, 0.333, 0], ["As", "4h", 0, 0.1634, 0.5]], "relaxed_in": "r²SCAN", "starting_structure": "a calculated one from the Alexandria database"}, "values": {"mean_charges_e": {"Sc": 1.66, "Sb": -1.49, "As": -1.69}, "mean_basin_volumes_Å3": {"Sc": 11.3, "Sb": 35.0, "As": 30.6}}, "ground_state": {"method": "r²SCAN", "program": "our DFT code", "energy_above_hull_meV_per_atom": 20, "magnetic_order": "none"}, "run_times": {"this_property": ["Our DFT code, r²SCAN single point with Bader charges (12 atoms, 360 k-points): 17 s on 16 vCPUs (AMD EPYC)."]}}